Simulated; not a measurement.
{"material": "amorphous B₂Ti₂O₇ on 4H-SiC", "family": "amorphous insulators on GaN and silicon carbide", "design": {"channel": "4H-SiC", "host": "B", "guest": "Ti", "share": 0.5, "nitrogen": 0}, "what": "one periodic stack of amorphous B₂Ti₂O₇ and 4H-SiC(0001), with two interfaces", "formula": "Ti20B20C120H24O82Si120", "method": "Quenched from the melt with the learned potential PET-MAD, and partly relaxed in r²SCAN with the channel's inner planes held. The barriers use this stack's line-up, HSE06 edges for the channel, and dielectric-dependent PBE0 edges for the vibrating glass. The channel is two mirrored halves, whose backs are capped with hydrogen and face each other across a gap.", "check_against_measurements": {"summary": "Barriers for holes were compared with 18 photoemission values from three groups, mostly of simple oxides on GaN. A change of insulator within one group's values was 0.63 eV off, against 1.03 eV for predicting no change, but among the metal oxides alone it was hardly better than predicting no change. Barriers for electrons failed the same check (1.6 eV off, no better than no change), and oxynitrides, the interface's own dipole and the other properties are unchecked.", "properties": {"barrier for holes": {"bar": "missed, with an error in a change of 0.63 eV, where 0.5 was allowed and predicting no change gives 1.03", "least_change_taken_as_resolved": "0.65 eV"}}, "failed": {"barrier for electrons": "an error in a change of 1.63 eV, against a bar of 0.50 and 1.60 for predicting no change"}}, "known_limit": "Against 12 measured cases on GaN and SiC, ten of this method's conduction edges were within about 0.8 eV, as often high as low. MgO's was about 3 eV too low, and that of an oxide of Al and Ti 1.5 eV too high. So a change in the barrier for electrons between insulators was no better than predicting none.", "caveats": ["By our own rule, a cell is partly crystallised if its cations' strongest Bragg peak is over half a perfect crystal's. Glassy ones have 0.15 to 0.4 of it, and some lie between.", "The hybrid's gaps of these glasses can miss those of real films by about 2 eV either way. Silica's is 9.9 eV against a measured 8.9 (Afanas'ev and Stesmans, 2000), and MgO's barriers on GaN are 2.3 eV for holes and 0.1 for electrons, against a measured 1.2 and 2.8 (Supardan and colleagues, 2019)."], "quench_ps": 13.8, "partly_crystallised": false, "strongest_bragg_peak_of_the_cations": 0.212, "barriers_ev": {"electrons": 0.621, "holes": 2.414}, "r2scan_gap_at_one_k_point_ev": 2.102, "largest_force_left_ev_angstrom": 0.102, "structure_from_learned_potential": {"lattice_angstrom": [[9.228, 5.328, 0.0], [-9.228, 5.328, 0.0], [0.0, 0.0, 46.85]], "sites_fractional": [["Si", 0.0035, 0.5014, 0.5855], ["Si", 0.1639, 0.8367, 0.5853], ["Si", 0.9993, 0.997, 0.5844], ["Si", 0.1667, 0.3351, 0.5853], ["Si", 0.335, 0.6723, 0.5841], ["Si", 0.3337, 0.1705, 0.5858], ["Si", 0.5005, 0.5001, 0.5851], ["Si", 0.6683, 0.8349, 0.5854], ["Si", 0.506, 0.0055, 0.5848], ["Si", 0.6679, 0.3372, 0.5841], ["Si", 0.8306, 0.6656, 0.5843], ["Si", 0.8289, 0.1671, 0.5847], ["C", 0.167, 0.6712, 0.5716], ["C", 0.3344, 0.0021, 0.5731], ["C", 0.1653, 0.1667, 0.5721], ["C", 0.3338, 0.5021, 0.5717], ["C", 0.5027, 0.8369, 0.5716], ["C", 0.4994, 0.3339, 0.5711], ["C", 0.6651, 0.6668, 0.5713], ["C", 0.8352, 0.0021, 0.5719], ["C", 0.6672, 0.1709, 0.5703], ["C", 0.8366, 0.502, 0.5715], ["C", 0.9979, 0.8323, 0.5708], ["C", 0.9993, 0.3326, 0.572], ["Si", 0.1664, 0.6677, 0.5314], ["Si", 0.3337, 0.0005, 0.5319], ["Si", 0.1663, 0.1668, 0.5315], ["Si", 0.3336, 0.5003, 0.5314], ["Si", 0.5006, 0.8339, 0.5313], ["Si", 0.4997, 0.3332, 0.5312], ["Si", 0.666, 0.6665, 0.5312], ["Si", 0.8339, 0.0004, 0.5314], ["Si", 0.6667, 0.1676, 0.5308], ["Si", 0.8342, 0.5003, 0.5313], ["Si", 0.9994, 0.8328, 0.5309], ["Si", 0.9997, 0.333, 0.5315], ["C", 0.1667, 0.5, 0.5179], ["C", 0.3333, 0.8333, 0.5179], ["C", 0.1667, 1.0, 0.5179], ["C", 0.3333, 0.3333, 0.5179], ["C", 0.5, 0.6667, 0.5179], ["C", 0.5, 0.1667, 0.5179], ["C", 0.6667, 0.5, 0.5179], ["C", 0.8333, 0.8333, 0.5179], ["C", 0.6667, 1.0, 0.5179], ["C", 0.8333, 0.3333, 0.5179], ["C", 0.0, 0.6667, 0.5179], ["C", 0.0, 0.1667, 0.5179], ["Si", 0.1667, 0.5, 0.4775], ["Si", 0.3333, 0.8333, 0.4775], ["Si", 0.1667, 1.0, 0.4775], ["Si", 0.3333, 0.3333, 0.4775], ["Si", 0.5, 0.6667, 0.4775], ["Si", 0.5, 0.1667, 0.4775], ["Si", 0.6667, 0.5, 0.4775], ["Si", 0.8333, 0.8333, 0.4775], ["Si", 0.6667, 1.0, 0.4775], ["Si", 0.8333, 0.3333, 0.4775], ["Si", 0.0, 0.6667, 0.4775], ["Si", 0.0, 0.1667, 0.4775], ["C", 0.1667, 0.6667, 0.464], ["C", 0.3333, 0.0, 0.464], ["C", 0.1667, 0.1667, 0.464], ["C", 0.3333, 0.5, 0.464], ["C", 0.5, 0.8333, 0.464], ["C", 0.5, 0.3333, 0.464], ["C", 0.6667, 0.6667, 0.464], ["C", 0.8333, 0.0, 0.464], ["C", 0.6667, 0.1667, 0.464], ["C", 0.8333, 0.5, 0.464], ["C", 0.0, 0.8333, 0.464], ["C", 0.0, 0.3333, 0.464], ["Si", 0.1667, 0.6667, 0.4237], ["Si", 0.3333, 0.0, 0.4237], ["Si", 0.1667, 0.1667, 0.4237], ["Si", 0.3333, 0.5, 0.4237], ["Si", 0.5, 0.8333, 0.4237], ["Si", 0.5, 0.3333, 0.4237], ["Si", 0.6667, 0.6667, 0.4237], ["Si", 0.8333, 0.0, 0.4237], ["Si", 0.6667, 0.1667, 0.4237], ["Si", 0.8333, 0.5, 0.4237], ["Si", 0.0, 0.8333, 0.4237], ["Si", 0.0, 0.3333, 0.4237], ["C", 1.0, 0.5, 0.4104], ["C", 0.1667, 0.8333, 0.4104], ["C", 0.0, 0.0, 0.4104], ["C", 0.1667, 0.3333, 0.4104], ["C", 0.3333, 0.6667, 0.4104], ["C", 0.3333, 0.1667, 0.4104], ["C", 0.5, 0.5, 0.4104], ["C", 0.6667, 0.8333, 0.4104], ["C", 0.5, 1.0, 0.4104], ["C", 0.6667, 0.3333, 0.4104], ["C", 0.8333, 0.6667, 0.4104], ["C", 0.8333, 0.1667, 0.4104], ["Si", 1.0, 0.5, 0.37], ["Si", 0.1667, 0.8333, 0.37], ["Si", 0.0, 0.0, 0.37], ["Si", 0.1667, 0.3333, 0.37], ["Si", 0.3333, 0.6667, 0.37], ["Si", 0.3333, 0.1667, 0.37], ["Si", 0.5, 0.5, 0.37], ["Si", 0.6667, 0.8333, 0.37], ["Si", 0.5, 1.0, 0.37], ["Si", 0.6667, 0.3333, 0.37], ["Si", 0.8333, 0.6667, 0.37], ["Si", 0.8333, 0.1667, 0.37], ["C", 0.1667, 0.6667, 0.3565], ["C", 0.3333, 0.0, 0.3565], ["C", 0.1667, 0.1667, 0.3565], ["C", 0.3333, 0.5, 0.3565], ["C", 0.5, 0.8333, 0.3565], ["C", 0.5, 0.3333, 0.3565], ["C", 0.6667, 0.6667, 0.3565], ["C", 0.8333, 0.0, 0.3565], ["C", 0.6667, 0.1667, 0.3565], ["C", 0.8333, 0.5, 0.3565], ["C", 0.0, 0.8333, 0.3565], ["C", 0.0, 0.3333, 0.3565], ["H", 0.1667, 0.6667, 0.3337], ["H", 0.3333, 0.0, 0.3337], ["H", 0.1667, 0.1667, 0.3337], ["H", 0.3333, 0.5, 0.3337], ["H", 0.5, 0.8333, 0.3337], ["H", 0.5, 0.3333, 0.3337], ["H", 0.6667, 0.6667, 0.3337], ["H", 0.8333, 0.0, 0.3337], ["H", 0.6667, 0.1667, 0.3337], ["H", 0.8333, 0.5, 0.3337], ["H", 0.0, 0.8333, 0.3337], ["H", 0.0, 0.3333, 0.3337], ["Si", 0.9976, 0.499, 0.9991], ["Si", 0.1621, 0.8365, 0.0001], ["Si", 0.9996, 0.0018, 0.0002], ["Si", 0.1604, 0.3339, 0.999], ["Si", 0.3313, 0.6696, 0.9992], ["Si", 0.3307, 0.1682, 0.0017], ["Si", 0.4996, 0.501, 0.0011], ["Si", 0.6651, 0.8345, 0.0008], ["Si", 0.4913, 0.9961, 0.9996], ["Si", 0.6625, 0.3398, 0.9997], ["Si", 0.8361, 0.6729, 0.0007], ["Si", 0.8315, 0.1699, 0.0004], ["C", 0.164, 0.6683, 0.0123], ["C", 0.3299, 0.0003, 0.0142], ["C", 0.1647, 0.1702, 0.0132], ["C", 0.3308, 0.5012, 0.012], ["C", 0.4982, 0.8342, 0.0135], ["C", 0.4974, 0.3348, 0.0145], ["C", 0.6662, 0.6686, 0.0136], ["C", 0.8314, 0.0022, 0.0131], ["C", 0.6611, 0.1681, 0.0114], ["C", 0.8321, 0.5022, 0.0129], ["C", 0.9991, 0.8365, 0.0148], ["C", 0.9973, 0.3344, 0.0142], ["Si", 0.166, 0.6668, 0.0532], ["Si", 0.3327, 0.9997, 0.054], ["Si", 0.1661, 0.1674, 0.0537], ["Si", 0.3325, 0.5, 0.0532], ["Si", 0.4995, 0.8334, 0.0537], ["Si", 0.4998, 0.3335, 0.0543], ["Si", 0.6668, 0.6672, 0.0539], ["Si", 0.8332, 0.0004, 0.0537], ["Si", 0.6655, 0.1671, 0.0531], ["Si", 0.8334, 0.5003, 0.0535], ["Si", 0.0001, 0.8339, 0.0542], ["Si", 0.9998, 0.3336, 0.0538], ["C", 0.1667, 0.5, 0.0671], ["C", 0.3333, 0.8333, 0.0671], ["C", 0.1667, 1.0, 0.0671], ["C", 0.3333, 0.3333, 0.0671], ["C", 0.5, 0.6667, 0.0671], ["C", 0.5, 0.1667, 0.0671], ["C", 0.6667, 0.5, 0.0671], ["C", 0.8333, 0.8333, 0.0671], ["C", 0.6667, 1.0, 0.0671], ["C", 0.8333, 0.3333, 0.0671], ["C", 0.0, 0.6667, 0.0671], ["C", 0.0, 0.1667, 0.0671], ["Si", 0.1667, 0.5, 0.1075], ["Si", 0.3333, 0.8333, 0.1075], ["Si", 0.1667, 1.0, 0.1075], ["Si", 0.3333, 0.3333, 0.1075], ["Si", 0.5, 0.6667, 0.1075], ["Si", 0.5, 0.1667, 0.1075], ["Si", 0.6667, 0.5, 0.1075], ["Si", 0.8333, 0.8333, 0.1075], ["Si", 0.6667, 1.0, 0.1075], ["Si", 0.8333, 0.3333, 0.1075], ["Si", 0.0, 0.6667, 0.1075], ["Si", 0.0, 0.1667, 0.1075], ["C", 0.1667, 0.6667, 0.1209], ["C", 0.3333, 0.0, 0.1209], ["C", 0.1667, 0.1667, 0.1209], ["C", 0.3333, 0.5, 0.1209], ["C", 0.5, 0.8333, 0.1209], ["C", 0.5, 0.3333, 0.1209], ["C", 0.6667, 0.6667, 0.1209], ["C", 0.8333, 0.0, 0.1209], ["C", 0.6667, 0.1667, 0.1209], ["C", 0.8333, 0.5, 0.1209], ["C", 0.0, 0.8333, 0.1209], ["C", 0.0, 0.3333, 0.1209], ["Si", 0.1667, 0.6667, 0.1612], ["Si", 0.3333, 0.0, 0.1612], ["Si", 0.1667, 0.1667, 0.1612], ["Si", 0.3333, 0.5, 0.1612], ["Si", 0.5, 0.8333, 0.1612], ["Si", 0.5, 0.3333, 0.1612], ["Si", 0.6667, 0.6667, 0.1612], ["Si", 0.8333, 0.0, 0.1612], ["Si", 0.6667, 0.1667, 0.1612], ["Si", 0.8333, 0.5, 0.1612], ["Si", 0.0, 0.8333, 0.1612], ["Si", 0.0, 0.3333, 0.1612], ["C", 1.0, 0.5, 0.1746], ["C", 0.1667, 0.8333, 0.1746], ["C", 0.0, 0.0, 0.1746], ["C", 0.1667, 0.3333, 0.1746], ["C", 0.3333, 0.6667, 0.1746], ["C", 0.3333, 0.1667, 0.1746], ["C", 0.5, 0.5, 0.1746], ["C", 0.6667, 0.8333, 0.1746], ["C", 0.5, 1.0, 0.1746], ["C", 0.6667, 0.3333, 0.1746], ["C", 0.8333, 0.6667, 0.1746], ["C", 0.8333, 0.1667, 0.1746], ["Si", 1.0, 0.5, 0.215], ["Si", 0.1667, 0.8333, 0.215], ["Si", 0.0, 0.0, 0.215], ["Si", 0.1667, 0.3333, 0.215], ["Si", 0.3333, 0.6667, 0.215], ["Si", 0.3333, 0.1667, 0.215], ["Si", 0.5, 0.5, 0.215], ["Si", 0.6667, 0.8333, 0.215], ["Si", 0.5, 1.0, 0.215], ["Si", 0.6667, 0.3333, 0.215], ["Si", 0.8333, 0.6667, 0.215], ["Si", 0.8333, 0.1667, 0.215], ["C", 0.1667, 0.6667, 0.2284], ["C", 0.3333, 0.0, 0.2284], ["C", 0.1667, 0.1667, 0.2284], ["C", 0.3333, 0.5, 0.2284], ["C", 0.5, 0.8333, 0.2284], ["C", 0.5, 0.3333, 0.2284], ["C", 0.6667, 0.6667, 0.2284], ["C", 0.8333, 0.0, 0.2284], ["C", 0.6667, 0.1667, 0.2284], ["C", 0.8333, 0.5, 0.2284], ["C", 0.0, 0.8333, 0.2284], ["C", 0.0, 0.3333, 0.2284], ["H", 0.1667, 0.6667, 0.2513], ["H", 0.3333, 0.0, 0.2513], ["H", 0.1667, 0.1667, 0.2513], ["H", 0.3333, 0.5, 0.2513], ["H", 0.5, 0.8333, 0.2513], ["H", 0.5, 0.3333, 0.2513], ["H", 0.6667, 0.6667, 0.2513], ["H", 0.8333, 0.0, 0.2513], ["H", 0.6667, 0.1667, 0.2513], ["H", 0.8333, 0.5, 0.2513], ["H", 0.0, 0.8333, 0.2513], ["H", 0.0, 0.3333, 0.2513], ["O", 0.8023, 0.5135, 0.6703], ["O", 0.2428, 0.1541, 0.785], ["B", 0.0293, 0.3315, 0.8094], ["B", 0.5193, 0.3263, 0.6961], ["O", 0.0009, 0.9941, 0.9659], ["O", 0.5113, 0.3672, 0.6682], ["O", 0.3087, 0.8576, 0.9141], ["O", 0.1569, 0.8538, 0.9652], ["Ti", 0.1926, 0.5362, 0.641], ["B", 0.733, 0.2511, 0.8673], ["O", 0.0215, 0.8701, 0.6627], ["O", 0.2949, 0.7988, 0.7923], ["O", 0.8736, 0.3619, 0.8621], ["O", 0.1929, 0.452, 0.7152], ["O", 0.6313, 0.9354, 0.9235], ["Ti", 0.0541, 0.832, 0.8415], ["O", 0.9938, 0.4799, 0.9645], ["O", 0.6825, 0.8465, 0.6195], ["Ti", 0.601, 0.4643, 0.7498], ["O", 0.2398, 0.2558, 0.6777], ["B", 0.2153, 0.8944, 0.8994], ["O", 0.8565, 0.3851, 0.9127], ["B", 0.1134, 0.0344, 0.792], ["O", 0.9212, 0.7366, 0.9097], ["O", 0.0831, 0.7123, 0.8192], ["O", 0.8001, 0.1576, 0.6193], ["Ti", 0.6786, 0.4995, 0.6415], ["O", 0.7069, 0.115, 0.8723], ["O", 0.4292, 0.879, 0.7331], ["O", 0.0286, 0.5013, 0.6197], ["O", 0.1825, 0.8537, 0.7384], ["O", 0.4816, 0.3218, 0.7735], ["O", 0.8116, 0.9814, 0.6719], ["Ti", 0.3244, 0.3237, 0.6449], ["O", 0.6633, 0.1339, 0.6608], ["Ti", 0.8048, 0.7695, 0.885], ["O", 0.1795, 0.3495, 0.6205], ["Ti", 0.2814, 0.7442, 0.7556], ["B", 0.2157, 0.7234, 0.8155], ["O", 0.9509, 0.201, 0.9117], ["B", 0.5888, 0.4422, 0.9519], ["O", 0.5358, 0.0255, 0.6192], ["Ti", 0.9236, 0.4568, 0.7689], ["O", 0.0932, 0.9849, 0.8193], ["O", 0.9992, 0.9689, 0.6203], ["O", 0.607, 0.2766, 0.7053], ["B", 0.3629, 0.1884, 0.7694], ["O", 0.3277, 0.6773, 0.6189], ["B", 0.6341, 0.6376, 0.6933], ["O", 0.4975, 0.1496, 0.9223], ["O", 0.9747, 0.9297, 0.7221], ["O", 0.2638, 0.0218, 0.7032], ["B", 0.9759, 0.0015, 0.7467], ["O", 0.3373, 0.682, 0.9644], ["O", 0.6563, 0.8305, 0.9658], ["B", 0.5733, 0.9216, 0.7333], ["B", 0.7071, 0.8846, 0.9395], ["B", 0.9394, 0.201, 0.7642], ["O", 0.6826, 0.6769, 0.666], ["B", 0.5288, 0.7002, 0.7559], ["O", 0.5872, 0.614, 0.7623], ["Ti", 0.3389, 0.0327, 0.9433], ["O", 0.8164, 0.659, 0.6192], ["O", 0.3312, 0.5015, 0.6609], ["O", 0.3844, 0.6483, 0.7596], ["O", 0.9819, 0.4276, 0.8036], ["O", 0.4593, 0.9717, 0.9648], ["B", 0.285, 0.9952, 0.7311], ["Ti", 0.6486, 0.3197, 0.9119], ["Ti", 0.423, 0.8005, 0.9339], ["O", 0.1362, 0.3298, 0.9641], ["O", 0.5051, 0.4861, 0.62], ["Ti", 0.2005, 0.5035, 0.8572], ["O", 0.9454, 0.1107, 0.7445], ["Ti", 0.8099, 0.8659, 0.6492], ["O", 0.2648, 0.6611, 0.8346], ["O", 0.6685, 0.0476, 0.7204], ["O", 0.5163, 0.4968, 0.9663], ["Ti", 0.7191, 0.1942, 0.6961], ["O", 0.3214, 0.1826, 0.6204], ["O", 0.4517, 0.3621, 0.7175], ["O", 0.1456, 0.8503, 0.6205], ["O", 0.6512, 0.3657, 0.9646], ["O", 0.7757, 0.4882, 0.7622], ["O", 0.1104, 0.3499, 0.8332], ["O", 0.6737, 0.3566, 0.6189], ["O", 0.7214, 0.5977, 0.7101], ["Ti", 0.0764, 0.8676, 0.7029], ["O", 0.8193, 0.889, 0.9251], ["Ti", 0.3337, 0.4409, 0.6982], ["O", 0.337, 0.165, 0.9668], ["B", 0.064, 0.8957, 0.6347], ["O", 0.6338, 0.2936, 0.8737], ["O", 0.8523, 0.6915, 0.9661], ["Ti", 0.0628, 0.5142, 0.7058], ["O", 0.3631, 0.5133, 0.8712], ["O", 0.8377, 0.1806, 0.9652], ["O", 0.4186, 0.666, 0.911], ["O", 0.6086, 0.6642, 0.8852], ["O", 0.0075, 0.961, 0.7721], ["B", 0.4657, 0.613, 0.889], ["B", 0.6674, 0.1045, 0.6329], ["O", 0.0008, 0.2195, 0.7909], ["Ti", 0.9825, 0.321, 0.944], ["O", 0.0876, 0.5003, 0.8884], ["B", 0.8316, 0.5865, 0.695], ["O", 0.0895, 0.5776, 0.7474], ["O", 0.8738, 0.2786, 0.7563], ["O", 0.511, 0.6206, 0.7043], ["O", 0.9685, 0.6524, 0.7061], ["O", 0.5998, 0.4528, 0.923], ["O", 0.8698, 0.7271, 0.8528], ["O", 0.3732, 0.0984, 0.7499], ["O", 0.1521, 0.6044, 0.6733], ["O", 0.1801, 0.8693, 0.872], ["B", 0.9408, 0.4198, 0.8877], ["O", 0.6229, 0.8404, 0.7471], ["Ti", 0.8017, 0.0472, 0.8956], ["Ti", 0.9817, 0.8404, 0.9427], ["O", 0.8563, 0.9546, 0.8719], ["O", 0.1771, 0.9744, 0.9175], ["O", 0.9062, 0.3492, 0.698]]}, "structure_after_r2scan": {"lattice_angstrom": [[9.228, 5.328, 0.0], [-9.228, 5.328, 0.0], [0.0, 0.0, 46.85]], "sites_fractional": [["Si", 0.005, 0.4992, 0.5855], ["Si", 0.1652, 0.8344, 0.5849], ["Si", 0.0002, 0.9945, 0.5845], ["Si", 0.1677, 0.3325, 0.5851], ["Si", 0.3359, 0.6695, 0.5842], ["Si", 0.3346, 0.1677, 0.5853], ["Si", 0.5019, 0.4976, 0.5851], ["Si", 0.6694, 0.8326, 0.5856], ["Si", 0.506, 0.003, 0.5847], ["Si", 0.6687, 0.3343, 0.5836], ["Si", 0.8315, 0.6631, 0.5841], ["Si", 0.8293, 0.1647, 0.5847], ["C", 0.1681, 0.6691, 0.5717], ["C", 0.3352, 1.0, 0.5728], ["C", 0.1657, 0.1643, 0.5721], ["C", 0.3348, 0.5, 0.5719], ["C", 0.5033, 0.8346, 0.5719], ["C", 0.5004, 0.3319, 0.5709], ["C", 0.6659, 0.6651, 0.5714], ["C", 0.836, 0.0001, 0.5721], ["C", 0.6677, 0.1684, 0.5702], ["C", 0.8379, 0.4999, 0.5715], ["C", 0.9987, 0.8302, 0.5708], ["C", 0.9998, 0.3302, 0.5721], ["Si", 0.1665, 0.6673, 0.5314], ["Si", 0.3339, 0.0, 0.5317], ["Si", 0.1661, 0.1662, 0.5314], ["Si", 0.3339, 0.5, 0.5314], ["Si", 0.5007, 0.8334, 0.5314], ["Si", 0.4998, 0.3329, 0.5311], ["Si", 0.666, 0.6662, 0.5313], ["Si", 0.8341, 0.0001, 0.5315], ["Si", 0.6667, 0.1672, 0.5307], ["Si", 0.8346, 0.5, 0.5313], ["Si", 0.9994, 0.8324, 0.5309], ["Si", 0.9997, 0.3324, 0.5315], ["C", 0.1667, 0.5, 0.5179], ["C", 0.3333, 0.8333, 0.5179], ["C", 0.1667, 1.0, 0.5179], ["C", 0.3333, 0.3333, 0.5179], ["C", 0.5, 0.6667, 0.5179], ["C", 0.5, 0.1667, 0.5179], ["C", 0.6667, 0.5, 0.5179], ["C", 0.8333, 0.8333, 0.5179], ["C", 0.6667, 1.0, 0.5179], ["C", 0.8333, 0.3333, 0.5179], ["C", 0.0, 0.6667, 0.5179], ["C", 0.0, 0.1667, 0.5179], ["Si", 0.1667, 0.5, 0.4775], ["Si", 0.3333, 0.8333, 0.4775], ["Si", 0.1667, 1.0, 0.4775], ["Si", 0.3333, 0.3333, 0.4775], ["Si", 0.5, 0.6667, 0.4775], ["Si", 0.5, 0.1667, 0.4775], ["Si", 0.6667, 0.5, 0.4775], ["Si", 0.8333, 0.8333, 0.4775], ["Si", 0.6667, 1.0, 0.4775], ["Si", 0.8333, 0.3333, 0.4775], ["Si", 0.0, 0.6667, 0.4775], ["Si", 0.0, 0.1667, 0.4775], ["C", 0.1667, 0.6667, 0.464], ["C", 0.3333, 0.0, 0.464], ["C", 0.1667, 0.1667, 0.464], ["C", 0.3333, 0.5, 0.464], ["C", 0.5, 0.8333, 0.464], ["C", 0.5, 0.3333, 0.464], ["C", 0.6667, 0.6667, 0.464], ["C", 0.8333, 0.0, 0.464], ["C", 0.6667, 0.1667, 0.464], ["C", 0.8333, 0.5, 0.464], ["C", 0.0, 0.8333, 0.464], ["C", 0.0, 0.3333, 0.464], ["Si", 0.1667, 0.6667, 0.4237], ["Si", 0.3333, 0.0, 0.4237], ["Si", 0.1667, 0.1667, 0.4237], ["Si", 0.3333, 0.5, 0.4237], ["Si", 0.5, 0.8333, 0.4237], ["Si", 0.5, 0.3333, 0.4237], ["Si", 0.6667, 0.6667, 0.4237], ["Si", 0.8333, 0.0, 0.4237], ["Si", 0.6667, 0.1667, 0.4237], ["Si", 0.8333, 0.5, 0.4237], ["Si", 0.0, 0.8333, 0.4237], ["Si", 0.0, 0.3333, 0.4237], ["C", 1.0, 0.5, 0.4104], ["C", 0.1667, 0.8333, 0.4104], ["C", 0.0, 0.0, 0.4104], ["C", 0.1667, 0.3333, 0.4104], ["C", 0.3333, 0.6667, 0.4104], ["C", 0.3333, 0.1667, 0.4104], ["C", 0.5, 0.5, 0.4104], ["C", 0.6667, 0.8333, 0.4104], ["C", 0.5, 1.0, 0.4104], ["C", 0.6667, 0.3333, 0.4104], ["C", 0.8333, 0.6667, 0.4104], ["C", 0.8333, 0.1667, 0.4104], ["Si", 1.0, 0.5, 0.37], ["Si", 0.1667, 0.8333, 0.37], ["Si", 0.0, 0.0, 0.37], ["Si", 0.1667, 0.3333, 0.37], ["Si", 0.3333, 0.6667, 0.37], ["Si", 0.3333, 0.1667, 0.37], ["Si", 0.5, 0.5, 0.37], ["Si", 0.6667, 0.8333, 0.37], ["Si", 0.5, 1.0, 0.37], ["Si", 0.6667, 0.3333, 0.37], ["Si", 0.8333, 0.6667, 0.37], ["Si", 0.8333, 0.1667, 0.37], ["C", 0.1667, 0.6667, 0.3565], ["C", 0.3333, 0.0, 0.3565], ["C", 0.1667, 0.1667, 0.3565], ["C", 0.3333, 0.5, 0.3565], ["C", 0.5, 0.8333, 0.3565], ["C", 0.5, 0.3333, 0.3565], ["C", 0.6667, 0.6667, 0.3565], ["C", 0.8333, 0.0, 0.3565], ["C", 0.6667, 0.1667, 0.3565], ["C", 0.8333, 0.5, 0.3565], ["C", 0.0, 0.8333, 0.3565], ["C", 0.0, 0.3333, 0.3565], ["H", 0.1667, 0.6667, 0.3337], ["H", 0.3333, 0.0, 0.3337], ["H", 0.1667, 0.1667, 0.3337], ["H", 0.3333, 0.5, 0.3337], ["H", 0.5, 0.8333, 0.3337], ["H", 0.5, 0.3333, 0.3337], ["H", 0.6667, 0.6667, 0.3337], ["H", 0.8333, 0.0, 0.3337], ["H", 0.6667, 0.1667, 0.3337], ["H", 0.8333, 0.5, 0.3337], ["H", 0.0, 0.8333, 0.3337], ["H", 0.0, 0.3333, 0.3337], ["Si", 0.9982, 0.4969, 0.9992], ["Si", 0.1632, 0.8347, 0.0003], ["Si", 0.0003, 0.9999, 0.0001], ["Si", 0.1618, 0.3321, 0.9992], ["Si", 0.3318, 0.6674, 0.9996], ["Si", 0.3318, 0.1666, 0.0015], ["Si", 0.5006, 0.4993, 0.0008], ["Si", 0.6648, 0.8328, 0.0005], ["Si", 0.493, 0.9947, 0.9999], ["Si", 0.6636, 0.3379, 0.9998], ["Si", 0.8365, 0.6705, 0.0008], ["Si", 0.8324, 0.1681, 0.0003], ["C", 0.1645, 0.6665, 0.0124], ["C", 0.3312, 0.9991, 0.0141], ["C", 0.1655, 0.1681, 0.0132], ["C", 0.332, 0.4996, 0.012], ["C", 0.4989, 0.8325, 0.0136], ["C", 0.4981, 0.3332, 0.0144], ["C", 0.6666, 0.6675, 0.0134], ["C", 0.8318, 0.0002, 0.0128], ["C", 0.6624, 0.1669, 0.0114], ["C", 0.8329, 0.5005, 0.0129], ["C", 0.9997, 0.8348, 0.0147], ["C", 0.9981, 0.3326, 0.0142], ["Si", 0.166, 0.6664, 0.0532], ["Si", 0.3328, 0.9995, 0.054], ["Si", 0.1662, 0.1669, 0.0536], ["Si", 0.3328, 0.4996, 0.0532], ["Si", 0.4996, 0.8331, 0.0538], ["Si", 0.4997, 0.3332, 0.0542], ["Si", 0.6668, 0.667, 0.0538], ["Si", 0.8332, 1.0, 0.0535], ["Si", 0.6657, 0.1669, 0.0531], ["Si", 0.8335, 0.5, 0.0535], ["Si", 0.0001, 0.8336, 0.0542], ["Si", 0.9998, 0.3332, 0.0539], ["C", 0.1667, 0.5, 0.0671], ["C", 0.3333, 0.8333, 0.0671], ["C", 0.1667, 1.0, 0.0671], ["C", 0.3333, 0.3333, 0.0671], ["C", 0.5, 0.6667, 0.0671], ["C", 0.5, 0.1667, 0.0671], ["C", 0.6667, 0.5, 0.0671], ["C", 0.8333, 0.8333, 0.0671], ["C", 0.6667, 1.0, 0.0671], ["C", 0.8333, 0.3333, 0.0671], ["C", 0.0, 0.6667, 0.0671], ["C", 0.0, 0.1667, 0.0671], ["Si", 0.1667, 0.5, 0.1075], ["Si", 0.3333, 0.8333, 0.1075], ["Si", 0.1667, 1.0, 0.1075], ["Si", 0.3333, 0.3333, 0.1075], ["Si", 0.5, 0.6667, 0.1075], ["Si", 0.5, 0.1667, 0.1075], ["Si", 0.6667, 0.5, 0.1075], ["Si", 0.8333, 0.8333, 0.1075], ["Si", 0.6667, 1.0, 0.1075], ["Si", 0.8333, 0.3333, 0.1075], ["Si", 0.0, 0.6667, 0.1075], ["Si", 0.0, 0.1667, 0.1075], ["C", 0.1667, 0.6667, 0.1209], ["C", 0.3333, 0.0, 0.1209], ["C", 0.1667, 0.1667, 0.1209], ["C", 0.3333, 0.5, 0.1209], ["C", 0.5, 0.8333, 0.1209], ["C", 0.5, 0.3333, 0.1209], ["C", 0.6667, 0.6667, 0.1209], ["C", 0.8333, 0.0, 0.1209], ["C", 0.6667, 0.1667, 0.1209], ["C", 0.8333, 0.5, 0.1209], ["C", 0.0, 0.8333, 0.1209], ["C", 0.0, 0.3333, 0.1209], ["Si", 0.1667, 0.6667, 0.1612], ["Si", 0.3333, 0.0, 0.1612], ["Si", 0.1667, 0.1667, 0.1612], ["Si", 0.3333, 0.5, 0.1612], ["Si", 0.5, 0.8333, 0.1612], ["Si", 0.5, 0.3333, 0.1612], ["Si", 0.6667, 0.6667, 0.1612], ["Si", 0.8333, 0.0, 0.1612], ["Si", 0.6667, 0.1667, 0.1612], ["Si", 0.8333, 0.5, 0.1612], ["Si", 0.0, 0.8333, 0.1612], ["Si", 0.0, 0.3333, 0.1612], ["C", 1.0, 0.5, 0.1746], ["C", 0.1667, 0.8333, 0.1746], ["C", 0.0, 0.0, 0.1746], ["C", 0.1667, 0.3333, 0.1746], ["C", 0.3333, 0.6667, 0.1746], ["C", 0.3333, 0.1667, 0.1746], ["C", 0.5, 0.5, 0.1746], ["C", 0.6667, 0.8333, 0.1746], ["C", 0.5, 1.0, 0.1746], ["C", 0.6667, 0.3333, 0.1746], ["C", 0.8333, 0.6667, 0.1746], ["C", 0.8333, 0.1667, 0.1746], ["Si", 1.0, 0.5, 0.215], ["Si", 0.1667, 0.8333, 0.215], ["Si", 0.0, 0.0, 0.215], ["Si", 0.1667, 0.3333, 0.215], ["Si", 0.3333, 0.6667, 0.215], ["Si", 0.3333, 0.1667, 0.215], ["Si", 0.5, 0.5, 0.215], ["Si", 0.6667, 0.8333, 0.215], ["Si", 0.5, 1.0, 0.215], ["Si", 0.6667, 0.3333, 0.215], ["Si", 0.8333, 0.6667, 0.215], ["Si", 0.8333, 0.1667, 0.215], ["C", 0.1667, 0.6667, 0.2284], ["C", 0.3333, 0.0, 0.2284], ["C", 0.1667, 0.1667, 0.2284], ["C", 0.3333, 0.5, 0.2284], ["C", 0.5, 0.8333, 0.2284], ["C", 0.5, 0.3333, 0.2284], ["C", 0.6667, 0.6667, 0.2284], ["C", 0.8333, 0.0, 0.2284], ["C", 0.6667, 0.1667, 0.2284], ["C", 0.8333, 0.5, 0.2284], ["C", 0.0, 0.8333, 0.2284], ["C", 0.0, 0.3333, 0.2284], ["H", 0.1667, 0.6667, 0.2513], ["H", 0.3333, 0.0, 0.2513], ["H", 0.1667, 0.1667, 0.2513], ["H", 0.3333, 0.5, 0.2513], ["H", 0.5, 0.8333, 0.2513], ["H", 0.5, 0.3333, 0.2513], ["H", 0.6667, 0.6667, 0.2513], ["H", 0.8333, 0.0, 0.2513], ["H", 0.6667, 0.1667, 0.2513], ["H", 0.8333, 0.5, 0.2513], ["H", 0.0, 0.8333, 0.2513], ["H", 0.0, 0.3333, 0.2513], ["O", 0.8064, 0.5004, 0.6694], ["O", 0.2656, 0.1307, 0.7885], ["B", 0.0463, 0.3129, 0.8112], ["B", 0.5247, 0.3138, 0.6958], ["O", 0.0026, 0.9914, 0.9656], ["O", 0.5165, 0.3569, 0.6681], ["O", 0.3176, 0.8502, 0.9152], ["O", 0.1591, 0.8513, 0.9653], ["Ti", 0.1952, 0.5261, 0.6404], ["B", 0.7496, 0.2495, 0.8677], ["O", 0.0237, 0.8592, 0.6624], ["O", 0.3019, 0.7643, 0.7931], ["O", 0.8906, 0.3636, 0.8633], ["O", 0.1924, 0.4287, 0.7152], ["O", 0.6437, 0.94, 0.9229], ["Ti", 0.0599, 0.8124, 0.8423], ["O", 0.9948, 0.4763, 0.9647], ["O", 0.685, 0.8419, 0.6199], ["Ti", 0.6127, 0.4405, 0.7487], ["O", 0.2462, 0.2436, 0.6774], ["B", 0.2232, 0.8829, 0.9], ["O", 0.8629, 0.3791, 0.9137], ["B", 0.1304, 0.016, 0.7937], ["O", 0.9304, 0.7324, 0.9101], ["O", 0.0916, 0.6958, 0.8196], ["O", 0.7994, 0.1543, 0.6193], ["Ti", 0.6822, 0.4928, 0.6409], ["O", 0.7256, 0.1132, 0.8709], ["O", 0.4434, 0.8633, 0.7348], ["O", 0.033, 0.4977, 0.6198], ["O", 0.1941, 0.8257, 0.7362], ["O", 0.4977, 0.2962, 0.7725], ["O", 0.8215, 0.9771, 0.6718], ["Ti", 0.329, 0.3165, 0.6445], ["O", 0.6628, 0.1186, 0.6614], ["Ti", 0.8148, 0.7624, 0.885], ["O", 0.1823, 0.3448, 0.6205], ["Ti", 0.2926, 0.7206, 0.7559], ["B", 0.2207, 0.6978, 0.8168], ["O", 0.957, 0.1947, 0.9122], ["B", 0.5918, 0.4395, 0.9518], ["O", 0.535, 0.0222, 0.6191], ["Ti", 0.9382, 0.4377, 0.7699], ["O", 0.095, 0.9673, 0.821], ["O", 0.0005, 0.9631, 0.6206], ["O", 0.6153, 0.2673, 0.7055], ["B", 0.3757, 0.164, 0.77], ["O", 0.3298, 0.6699, 0.6192], ["B", 0.6404, 0.6242, 0.6939], ["O", 0.5022, 0.1458, 0.9222], ["O", 0.9821, 0.9062, 0.7229], ["O", 0.2689, 0.0006, 0.7027], ["B", 0.9931, 0.9814, 0.7476], ["O", 0.3368, 0.6769, 0.9647], ["O", 0.6504, 0.828, 0.9651], ["B", 0.5872, 0.9045, 0.7342], ["B", 0.7124, 0.8829, 0.9392], ["B", 0.9592, 0.1832, 0.7657], ["O", 0.6911, 0.67, 0.6669], ["B", 0.5412, 0.6771, 0.7545], ["O", 0.5986, 0.5904, 0.7615], ["Ti", 0.3433, 0.0297, 0.9435], ["O", 0.818, 0.6541, 0.6191], ["O", 0.3363, 0.4917, 0.6614], ["O", 0.396, 0.6252, 0.7577], ["O", 0.0018, 0.4105, 0.8045], ["O", 0.4633, 0.9685, 0.965], ["B", 0.2917, 0.9697, 0.7303], ["Ti", 0.6551, 0.3157, 0.9125], ["Ti", 0.4343, 0.7978, 0.9355], ["O", 0.1399, 0.3273, 0.9643], ["O", 0.5085, 0.4818, 0.6202], ["Ti", 0.2066, 0.4823, 0.8601], ["O", 0.9625, 0.0909, 0.7461], ["Ti", 0.8123, 0.8575, 0.6492], ["O", 0.2652, 0.6382, 0.8375], ["O", 0.6798, 0.0325, 0.7215], ["O", 0.5189, 0.4943, 0.9659], ["Ti", 0.7213, 0.1767, 0.6965], ["O", 0.3239, 0.1771, 0.6199], ["O", 0.4555, 0.3454, 0.7174], ["O", 0.1483, 0.846, 0.6201], ["O", 0.6527, 0.3621, 0.9646], ["O", 0.7871, 0.4617, 0.7608], ["O", 0.12, 0.3282, 0.836], ["O", 0.6752, 0.3503, 0.6185], ["O", 0.7252, 0.5783, 0.7099], ["Ti", 0.0817, 0.8475, 0.7018], ["O", 0.8214, 0.8782, 0.9258], ["Ti", 0.3381, 0.4263, 0.698], ["O", 0.3389, 0.1619, 0.9666], ["B", 0.066, 0.8894, 0.6344], ["O", 0.6488, 0.2898, 0.8745], ["O", 0.8531, 0.6863, 0.966], ["Ti", 0.067, 0.4955, 0.706], ["O", 0.3696, 0.4978, 0.8749], ["O", 0.8395, 0.1775, 0.9652], ["O", 0.4365, 0.665, 0.9127], ["O", 0.6182, 0.6622, 0.8844], ["O", 0.0344, 0.9445, 0.7721], ["B", 0.4769, 0.6068, 0.8907], ["B", 0.6665, 0.0977, 0.6328], ["O", 0.0206, 0.202, 0.7924], ["Ti", 0.9865, 0.3183, 0.9446], ["O", 0.0994, 0.4881, 0.8917], ["B", 0.8352, 0.5686, 0.6944], ["O", 0.0981, 0.5568, 0.7478], ["O", 0.8939, 0.2609, 0.7576], ["O", 0.5166, 0.6056, 0.7047], ["O", 0.9719, 0.6342, 0.7058], ["O", 0.6058, 0.45, 0.9228], ["O", 0.8754, 0.7102, 0.8532], ["O", 0.3741, 0.0714, 0.7497], ["O", 0.1561, 0.5893, 0.674], ["O", 0.1853, 0.85, 0.8727], ["B", 0.9525, 0.4149, 0.8895], ["O", 0.6361, 0.8195, 0.7467], ["Ti", 0.813, 0.0421, 0.8954], ["Ti", 0.9845, 0.8351, 0.9435], ["O", 0.875, 0.9488, 0.8729], ["O", 0.1862, 0.9677, 0.9168], ["O", 0.907, 0.3311, 0.6981]]}, "definitions": "The barrier for holes is the channel's valence edge less the insulator's, and that for electrons is the insulator's conduction edge less the channel's. By our own rule, the glass's valence edge passes over one filled level for every 20 anions, which in oxides usually puts it 0.2 to 0.7 eV under the highest, and with nitrogen can put it further. Its conduction edge passes over up to as many empty levels that are spread over fewer than ten atoms.", "run_times": ["r²SCAN and HSE06 on the channel's crystal (8 atoms): 8 s on 16 vCPUs (Intel Xeon).", "melt, quench and vibrations of the glass with PET-MAD, 6 runs (110 atoms): 1,914 to 2,860 s each on 4 vCPUs (AMD EPYC).", "r²SCAN relaxation of the glass in the DFT code, 6 runs (110 atoms): 242 to 987 s each on 16 vCPUs (AMD EPYC, Intel Xeon).", "levels of the glass in the DFT code, once with HSE06 and twice with dielectric-dependent PBE0, 6 runs (110 atoms): 272 to 730 s each on 16 vCPUs (AMD EPYC, Intel Xeon).", "melt and quench of the insulator on the channel with PET-MAD, 10 runs (290 atoms): 755 to 3,116 s each on 16 vCPUs (AMD EPYC, Intel Xeon).", "r²SCAN relaxation of the stack in the DFT code, 10 runs (386 atoms): 198 to 792 s each on 16 vCPUs (Intel Xeon)."]}